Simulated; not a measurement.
{"formula": "Al7BN8", "space_group": "Cm", "property": "dielectric response", "method": {"name": "r²SCAN perturbation theory, at 0 K", "program": "dft", "known_error": "In our tests against measurements, in r²SCAN, electronic permittivities of main-group and closed-shell compounds were typically 4% too high (65 crystals), and static ones under 20 were 4% off (85, mostly measured at room temperature)."}, "notes": ["The indices and the reflectance, at normal incidence, hold well below the gap and above the vibrations, and the polarisability is by Clausius and Mossotti's relation. A single permittivity is a mean over directions, and the single index and the reflectance follow from the mean electronic permittivity. The principal indices are listed lowest first, and the birefringence is their spread.", "Tensors have x along a and y in the plane of a and b, and a Born tensor is that of the atom at its site's listed position, with a row for each direction of the field. An element's sites are numbered in the structure's order.", "The listed frequencies are harmonic, at Γ and transverse, with each degenerate set given once. Stability away from Γ wasn't calculated.", "The static permittivity is for a cell that keeps its shape, so it leaves out any part from a piezoelectric strain.", "The remaining notes are on the crystal's structure and ground state.", "The gap in r²SCAN is typically 20 to 30% too narrow, by our tests."], "values": {"static_permittivity": 9.31, "electronic_permittivity": 4.34, "ionic_permittivity": 4.97, "refractive_index": 2.08, "principal_refractive_indices": [2.069, 2.076, 2.106], "birefringence": 0.037, "reflectance_below_the_gap": 0.124, "electronic_polarisability_Å3_per_formula_unit": 19.7, "static_permittivity_tensor": [[9.56, 0, -0.17], [0, 9.48, 0], [-0.17, 0, 8.9]], "electronic_permittivity_tensor": [[4.44, 0, 0], [0, 4.31, 0], [0, 0, 4.28]], "born_charges_e": [{"site": "Al1", "mean": 2.56, "tensor": [[2.66, 0, 0.08], [0, 2.53, 0], [0.12, 0, 2.49]]}, {"site": "Al2", "mean": 2.52, "tensor": [[2.53, 0, 0.09], [0, 2.64, 0], [0.08, 0, 2.39]]}, {"site": "Al3", "mean": 2.59, "tensor": [[2.78, 0, -0.1], [0, 2.54, 0], [-0.06, 0, 2.46]]}, {"site": "Al4", "mean": 2.58, "tensor": [[2.73, -0.14, 0.01], [-0.15, 2.47, 0.02], [-0.03, 0.01, 2.55]]}, {"site": "Al5", "mean": 2.6, "tensor": [[2.73, -0.1, -0.02], [-0.06, 2.46, -0.09], [-0.04, -0.08, 2.6]]}, {"site": "B", "mean": 2.46, "tensor": [[2.39, 0, -0.07], [0, 2.54, 0], [-0.02, 0, 2.46]]}, {"site": "N1", "mean": -2.57, "tensor": [[-2.68, 0, 0.02], [0, -2.51, 0], [0.01, 0, -2.52]]}, {"site": "N2", "mean": -2.53, "tensor": [[-3.08, 0, 0.02], [0, -2.28, 0], [-0.01, 0, -2.23]]}, {"site": "N3", "mean": -2.57, "tensor": [[-2.54, 0, -0.21], [0, -2.28, 0], [-0.22, 0, -2.91]]}, {"site": "N4", "mean": -2.54, "tensor": [[-2.62, 0, 0.03], [0, -2.51, 0], [-0.01, 0, -2.48]]}, {"site": "N5", "mean": -2.55, "tensor": [[-2.48, 0.21, 0.1], [0.21, -2.76, -0.27], [0.12, -0.25, -2.42]]}, {"site": "N6", "mean": -2.59, "tensor": [[-2.7, -0.02, -0.02], [-0.01, -2.51, -0.02], [0.01, -0.01, -2.56]]}], "infrared_active_frequencies_cm-1": [241, 252, 254, 271, 274, 283, 303, 303, 317, 319, 359, 377, 398, 424, 449, 478, 535, 558, 569, 592, 592, 605, 607, 630, 644, 657, 667, 671, 676, 687, 701, 713, 718, 732, 738, 740, 752, 758, 761, 771, 782, 789, 800, 807, 823], "permittivity_that_each_adds": [0.01, 0.02, 0.0, 0.03, 0.01, 0.0, 0.04, 0.05, 0.0, 0.01, 0.02, 0.03, 0.0, 0.54, 0.08, 0.42, 0.1, 0.15, 0.32, 0.45, 0.25, 0.05, 0.01, 0.0, 0.05, 0.04, 0.0, 0.38, 0.0, 0.18, 0.09, 0.06, 0.39, 0.6, 0.06, 0.06, 0.01, 0.2, 0.17, 0.01, 0.05, 0.01, 0.0, 0.0, 0.01], "other_optical_frequencies_cm-1": [], "highest_polar_longitudinal_frequency_cm-1": 959}, "structure": {"cell": {"a": 9.765, "b": 6.091, "c": 7.182, "beta": 132.7}, "sites": [["Al", "2a", 0, 0, 0], ["Al", "2a", 0.0951, 0, 0.6771], ["Al", "2a", 0.5158, 0, 0.004], ["Al", "4b", 0.2637, 0.2519, 0.5113], ["Al", "4b", 0.3422, 0.2446, 0.1726], ["B", "2a", 0.5887, 0, 0.6741], ["N", "2a", 0.3235, 0, 0.0039], ["N", "2a", 0.4203, 0, 0.6709], ["N", "2a", 0.7938, 0, 0.9766], ["N", "2a", 0.9055, 0, 0.6749], ["N", "4b", 0.0727, 0.2707, 0.5221], ["N", "4b", 0.1504, 0.2458, 0.1743]], "relaxed_in": "r²SCAN", "starting_structure": "an ordered model of a disordered alloy, made by putting other elements into a structure from the Materials Project or the Crystallography Open Database and relaxing it with the learned potential PET-OMat"}, "ground_state": {"method": "r²SCAN", "program": "dft", "energy_above_hull_meV_per_atom": 136, "magnetic_order": "none"}, "notes_on_the_results": {"notes": ["Of the 4.97 that the ions add to the mean permittivity, 0.60 comes from the vibration at 732 cm⁻¹ (kinetic energy 66% N, 23% Al and 11% B), 0.54 from that at 424 cm⁻¹ (55% N, 33% B and 12% Al) and 0.45 from that at 592 cm⁻¹ (55% Al, 33% N and 11% B). The polar vibrations' mean frequency, weighted by what each adds and taken over inverse squares, is 566 cm⁻¹. That leaves out those under 303 cm⁻¹, which together add only 0.08.", "The lowest optical vibration's kinetic energy is 71% Al and 29% N, and the highest one's 77% N and 14% B."]}, "run_times": {"this_property": ["r²SCAN DFPT Γ-point phonons, permittivity and Born charges with their ground state (16 atoms, 4×4×4 k-mesh, 4×4×4 k-mesh for the density and further k-points of its own for the field's response): 24 s on 16 vCPUs (AMD EPYC)."]}}